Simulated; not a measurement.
{"formula": "TlAuBr2", "space_group": "C2/m", "property": "spin–orbit splittings at the band edges", "method": {"name": "r²SCAN with spin–orbit coupling", "program": "dft", "known_error": "In our tests on 11 semiconductors with no atom heavier than tellurium, r²SCAN's split-off energies were typically 5% under the measured ones (in Carrier and Wei, arXiv:cond-mat/0403409), while its gaps are usually too narrow, and its spin splittings have had only one test against measurement (Sakano et al., arXiv:1205.3005)."}, "notes": ["The bands, and so the gap, were made self-consistent with spin–orbit coupling, with no atom moved.", "The crystal has an inversion, which with time reversal keeps every level twofold, so no band's spins are split.", "Coordinates of k are in the reciprocal axes of the conventional cell.", "The remaining notes are on the crystal's structure and ground state.", "In our tests on compounds of Rh, Ir, Pd, Pt or Au with oxygen or a halogen, the gap in r²SCAN+rVV10 was typically 30 to 50% narrower than HSE06's, which may itself be too wide.", "With spin–orbit coupling a gap in r²SCAN+rVV10 is usually too narrow, so it needn't be nearer the real one than the gap without."], "caution": "The crystal's structure or ground state is in some doubt; see the notes after the results.", "structure": {"cell": {"a": 5.878, "b": 5.895, "c": 7.206, "beta": 107.4}, "sites": [["Tl", "2a", 0, 0, 0], ["Au", "2c", 0, 0, 0.5], ["Br", "4i", 0.3889, 0, 0.7403]], "relaxed_in": "r²SCAN+rVV10", "starting_structure": "a calculated one from the Alexandria database"}, "values": {"r²SCAN_gap_without_the_coupling_eV": 2.28, "r²SCAN_gap_with_the_coupling_eV": 2.03, "valence_top_at": "zone-boundary point k = (0.5, 0.5, 0)", "conduction_bottom_at": "near k = (0.99, 0.01, −0.49)", "valence_spin_splitting_meV": 0, "valence_spin_splitting_coefficient_α_eV_Å": 0, "conduction_spin_splitting_meV": 0, "conduction_spin_splitting_coefficient_α_eV_Å": 0}, "ground_state": {"method": "r²SCAN+rVV10", "program": "dft", "energy_above_hull_meV_per_atom": 82, "magnetic_order": "none"}, "notes_on_the_results": {"notes": ["Without the coupling, neither edge is a threefold level that lies clear of the other bands, so no split-off energy is given.", "The remaining notes are on the crystal's structure and ground state.", "The crystal's relaxation moved far from the starting structure."]}, "run_times": {"this_property": ["r²SCAN single point, 2 runs (4 atoms): 6 s (96 k-points) and 15 s (405 k-points) on 4 vCPUs (Intel Xeon).", "r²SCAN single point with band energies, 3 runs (4 atoms, 96 k-points): from 16 s (bands at 166 k-points) to 17 s (bands at 44 k-points) on 4 vCPUs (Intel Xeon), summing to 50 s.", "r²SCAN+SOC single point with band energies (4 atoms, 96 k-points, with a search for the band edges over many further k-points): 12 s on 16 vCPUs (Intel Xeon).", "Together these used 7.9 vCPU-minutes."]}}